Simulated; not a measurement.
{"defect": "a vacancy of O", "passivant": "H and OH", "place": "1.8 Å into the amorphous SiO₂ from interface 1, Si(001) under SiO₂", "stack": "SiO₂ on Si(001) (model 3)", "series": ["the passivants of one O vacancy (at O200, a vacancy of O) in a stack of SiO₂ on Si(001) (model 3), by the passivant", "H and OH at the O vacancy of amorphous SiO₂ in a stack of SiO₂ on Si(001) (model 3), by its depth at interface 1, Si(001) under SiO₂"], "model": "The clean cell has 208 atoms and is 10.9 × 10.9 Å in the plane. It repeats 18 Å of Si and 12 Å of amorphous SiO₂, with no vacuum. In the plane the Si has r²SCAN's lattice constant (a = 5.444 Å). The film is one small, fully bonded network of about 2.2 g/cm³, which stands in for the glass. The channel's atoms with one, two and three bonds to O number 2, 5 and 2 at interface 1, and 2, 5 and 0 at interface 2. The cell is one of 48 networks that were annealed by switching bonds under a model of springs, with six H atoms on chosen sorts of site. The learned potential PET-MAD relaxed the lowest, and r²SCAN chose among eight for a low energy, a clean gap, a small field in the channel and a usual density. The cell was aged until 47 anneals and pushes with PET-MAD proposed nothing that r²SCAN put 0.01 eV lower. r²SCAN then relaxed its atoms and its period. A real interface has many local structures, and this is only one. The disorder of so small a cell leaves a built-in field of about 0.5 V/nm in the film, in HSE06, which shifts its levels with depth.", "method": "Plane-wave PAW DFT in our DFT code, with waves that fade out about a cutoff of 510 eV and end at 561, the one k-point (¼, ¼, ¼) and 0.01 eV of Gaussian smearing. The meta-GGA r²SCAN and the screened hybrid HSE06 each relaxed all the atoms, at a fixed lattice. The learned potential PET-MAD, which knows no charge, relaxed 48 starts of the bare defect and 62 with the passivant, and proposed their forms. Rough neutral single points, and then the relaxed states' orbitals, suggested which charges could be stable with the Fermi level between about -1.6 and 2.7 eV on HSE06's scale below. No charge past ±4 was tried, nor past ±2 in a cell that differs from the clean one only by an O atom or an added H. r²SCAN relaxed the likeliest forms, and any that were built by rule, with the charge +2 or 0 when bare and 0 with the passivant. In each charge that the bare defect or the passivated one held, it also relaxed any new form among the lowest two that another learned potential found from those forms and 32 or more distortions. For the bare and the passivated defect that search had two rounds, whose starts and forms are counted together, repeats included. The second had more and other distortions, and handed up to twice as many forms to r²SCAN. HSE06 relaxed the lowest of them, and further starts. Each charge's lowest state was then solved again with a free spin and a search for lower electronic states. A charge counts only if it stays at the defect, and its periodic images are removed by this study's own solution of Komsa and Pasquarello's model for layered dielectrics. The single points are only of the charges that HSE06 holds. So small a cell can't show a shallow level. A layer's band edges are calculated apart, in the same functional on a k-mesh, and lined up by the potential at its inner atoms. They are the bulk material's, and lack a thin layer's confinement, though a monolayer's are those of the lone sheet. A crystal's have r²SCAN's shift from spin–orbit coupling, which nothing else has, and a glass's lie in the tails of its bands. No energy has vibrations or temperature.", "known_errors": "Against 10 measured activation energies of H₂'s reaction with dangling bonds and of the H's loss, with zero-point terms, HSE06 was 0.35 eV off on average (16% of their size). That missed our marks, but beat predicting no change between like cases. The others' mean misses were: HISS 0.36 eV (17%), r²SCAN 0.39 eV (18%). At the Si and Ge of a channel, its barriers counted from H₂ in the gas were on average 0.33 eV too low (21%), and its energies to free an H atom 0.48 eV too high (18%). Some of the measured barriers count from H₂ dissolved in the oxide, which could move that first error by 0.1 eV (6%) either way. Those are all in Si, SiGe, SiC or SiO₂, and no other material's, passivant's or step's energy was checked. r²SCAN's anharmonic X–H stretches were on average 2.6% from 12 measured ones, some of them on free surfaces. That failed our check, as it did no better between like cases than predicting no change. Against 10 measured levels of dangling bonds at Si and SiC under SiO₂, HSE06 was 0.58 eV off on average (28% of the gap). That failed our check, as it did no better between like cases than predicting no change. On Si its +1/0 levels were on average 0.31 eV too low (28%), and its 0/−1 levels 0.13 eV too high (12%). On SiC those of a C adatom over a second-layer C, which may not be the measured centre, were 2.01 eV too high (62%). Against 46 measured levels of main-group defects in bulk crystals, placed in the middle of such stacks' channels, HSE06 gave a value for 43, and was 0.13 eV off on average (7% of the gap). That missed our marks, but beat predicting no change between like cases. Against 24 measured levels of transition metals placed likewise, HSE06 was 0.18 eV off on average (13% of the gap). That passed our check. Against 9 measured levels in insulators, which are less surely assigned, HSE06 gave a value for 7, and was 0.54 eV off on average (8% of the insulator's calculated gap), mostly too low. That missed our marks, but beat predicting no change between like cases. Against 36 measured valence offsets at insulators, HSE06 was 0.73 eV off on average (36% of their size), mostly too low. That missed our marks, but beat predicting no change between like cases. HSE06's isotropic hyperfine couplings were a median of 22% from 9 measured ones. That missed our marks, but beat predicting no change between like cases. This stack's HSE06 barrier for holes from Si into amorphous SiO₂, as a mean over its interfaces, is 0.69 eV (15%) under the median of 4 laboratories' measurements. This stack's HSE06 barrier for electrons from the valence edge of Si into amorphous SiO₂, as a mean over its interfaces, is 0.55 eV (13%) under the median of 2 laboratories' measurements. A 4×4 k-mesh moved r²SCAN's formation energies of seven defects by up to 0.03 eV (about 1%) in a stack on Si that is 12 Å wide, and a Si vacancy's by 0.18 eV (about 5%) in one of 11 Å. The search for forms had one round unless the method says two, and it can miss a lower one, above all in a glass. After one round, a harder search put some charge over 0.1 eV lower in r²SCAN in 18 of 70 random defects, by 0.55 eV on average (19% of those formation energies) and up to 1.3. After two, a third round did so in 8 of 50 others, by 0.47 eV on average (23% of those formation energies) and up to 1.0. A state with fewer than two unpaired electrons had our DFT code's light search for lower electronic states, and its standard one lowered none of 180 such states. In 139 defects, VASP's r²SCAN levels on the same structures differed by 0.02 eV on average (0.8% of the first layer's HSE06 gap). In 73 cases drawn at random, a wider search from another seed found a passivated form over 0.1 eV lower in r²SCAN for 21, by up to 3.44 eV (74% of its binding energy). In 69 cases, VASP's r²SCAN binding energy on the same structures differed by 0.03 eV on average (0.5%).", "notes": ["In each charge the search preferred forms in which each group stays whole. One with other bonds can be lower.", "Bare: In charge 0 the atoms ended in different forms in HSE06 and r²SCAN, so part of their difference is one of structure.", "Bare: Other charges were tried only in r²SCAN, which gave none that HSE06 took up. This cell can't show a shallow level.", "Bare: The defect may have further levels in its own layer's wider gap, since a charge whose orbital lies in the bands of Si can't be kept on it here.", "With the passivant: No other charge was run, as no form had an orbital at the defect that could take one in that range. This cell can't show a shallow level.", "With the passivant: The defect may have further levels in its own layer's wider gap, since a charge whose orbital lies in the bands of Si can't be kept on it here.", "With the passivant: In charge 0 it lies 3.9 Å into the amorphous SiO₂ from interface 1, Si(001) under SiO₂."], "conventions": "Edges, levels and orbitals count from each functional's own valence edge of Si, where that layer comes nearest to the bare defect. A built-in field makes that edge vary with depth, which moves any energy that changes the charge. A binding energy is what it takes to remove the passivant, and a reaction energy is negative where passivation gives energy off. An energy at an edge or at mid-gap has the Fermi level there in Si, and each defect in its lowest held charge. Atoms keep their numbers in the clean stack, added ones follow those, and z runs across the layers. Each near atom is at its periodic image nearest the defect, so a bond may cross the cell's edge. An IAO charge is an atom's charge in our DFT code's intrinsic atomic orbitals.", "band_edges_eV": {"HSE06": {"Si": {"valence": 0.0, "conduction": 1.13}, "amorphous SiO₂": {"valence": -3.54, "conduction": 3.94}}, "HISS": {"Si": {"valence": 0.0, "conduction": 1.41}, "amorphous SiO₂": {"valence": -4.03, "conduction": 4.51}}, "TASK": {"Si": {"valence": 0.0, "conduction": 1.0}, "amorphous SiO₂": {"valence": -3.35, "conduction": 5.15}}, "r²SCAN": {"Si": {"valence": 0.0, "conduction": 0.76}, "amorphous SiO₂": {"valence": -2.95, "conduction": 3.41}}, "G₀W₀ from HSE06, in the bulk crystal, on HSE06's scale, with no like correction to the defect's levels": {"known_error": "G₀W₀'s edges aren't shown to be better than the hybrids'. It has no vertex terms or vibrations, its gap of Si is 1.41 eV, or 26% over the 1.12 measured at room temperature, and a start from r²SCAN made seven crystals' gaps 6 to 15% narrower.", "Si": {"valence": -0.55, "conduction": 0.86}}}, "binding_energy_eV": {"against a free H atom and a free OH radical": {"with both in charge 0": {"HSE06": 6.71, "HISS": 6.97, "r²SCAN": 7.06}, "at the valence edge": {"HSE06": 6.71, "HISS": 6.97, "r²SCAN": 7.06}, "at mid-gap": {"HSE06": 6.71, "HISS": 6.97, "r²SCAN": 7.06}, "at the conduction edge": {"HSE06": 6.71, "HISS": 6.97, "r²SCAN": 7.06}}}, "reaction_energy_at_mid-gap_eV": {"exchanging atoms with H₂ molecules and O₂ molecules": {"HSE06": -4.05, "HISS": -4.48, "r²SCAN": -4.28}, "from H₂O": {"HSE06": -1.44, "HISS": -1.72, "r²SCAN": -1.79}}, "effect on the gap of Si": {"bare, it is neutral across the gap; with the passivant, it is neutral across the gap": ["HSE06", "HISS", "r²SCAN"]}, "lowest_held_charges_as_the_Fermi_level_rises_through_that_gap": {"bare": {"HSE06": ["0"], "HISS": ["0"], "TASK": ["0"], "r²SCAN": ["0"]}, "passivated": {"HSE06": ["0"], "HISS": ["0"], "r²SCAN": ["0"]}}, "charge_transition_levels_eV": {"bare": "No deep level was found.", "passivated": "No deep level was found."}, "agreement_of_the_functionals": {"spread_of_the_binding_energy_at_mid-gap": "0.35 eV, or 5% of HSE06's binding energy", "all_give_the_reaction_with_the_elements_one_sign": true, "all_give_one_effect_on_the_gap": true}, "bare_at_mid-gap_in_HSE06": [{"charge": "0", "net_spin_moment_mu_B": 0, "atoms": [{"atom": "Si117", "bonds_angstrom": {"O198": 1.623, "O183": 1.626, "O206": 1.646, "Si105": 2.374}, "bond_angles_degrees": [94.7, 103.9, 106.5, 109.1, 110.0, 131.3], "iao_charge": 1.45, "iao_charge_in_the_clean_stack": 1.83}, {"atom": "Si105", "bonds_angstrom": {"O174": 1.693, "Si125": 2.359, "Si103": 2.365, "Si117": 2.374}, "bond_angles_degrees": [92.0, 99.8, 101.0, 103.0, 123.3, 141.5], "iao_charge": 0.33, "iao_charge_in_the_clean_stack": 1.05}, {"atom": "Si100", "bonds_angstrom": {"H106": 1.49, "Si93": 2.327, "Si92": 2.332, "Si103": 2.37}, "bond_angles_degrees": [103.1, 103.7, 108.1, 109.7, 113.6, 117.5], "iao_charge": 0.12, "iao_charge_in_the_clean_stack": 0.04}, {"atom": "Si103", "bonds_angstrom": {"Si95": 2.339, "Si96": 2.361, "Si105": 2.365, "Si100": 2.37}, "bond_angles_degrees": [92.6, 99.6, 109.0, 109.5, 116.8, 128.4], "iao_charge": -0.05, "iao_charge_in_the_clean_stack": -0.19}, {"atom": "Si125", "bonds_angstrom": {"O201": 1.63, "O191": 1.635, "O152": 1.654, "Si105": 2.359}, "bond_angles_degrees": [102.0, 107.0, 108.0, 112.0, 112.9, 114.8], "iao_charge": 1.44, "iao_charge_in_the_clean_stack": 1.49}], "distances_across_the_defect_angstrom": {"Si117–Si105": 2.37}, "new_bonds_angstrom": {"Si100–Si103": 2.37, "Si105–Si117": 2.37, "Si105–Si125": 2.36}, "broken_bonds_angstrom": {"Si100–Si105": 3.42, "Si103–Si125": 3.64}, "largest_move_of_a_host_atom_angstrom": {"within 5 Å": 1.4, "beyond": 0.4}, "included_correction_for_periodic_images_eV": 0.0}], "passivated_in_HSE06": [{"charge": "0", "net_spin_moment_mu_B": 0, "atoms": [{"atom": "H209", "bonds_angstrom": {"Si105": 1.487}, "iao_charge": -0.11}, {"atom": "O210", "bonds_angstrom": {"H211": 0.963, "Si117": 1.612}, "bond_angles_degrees": [117.8], "iao_charge": -0.86}, {"atom": "H211", "bonds_angstrom": {"O210": 0.963}, "iao_charge": 0.4}, {"atom": "Si117", "bonds_angstrom": {"O206": 1.592, "O198": 1.611, "O210": 1.612, "O183": 1.63}, "bond_angles_degrees": [105.1, 107.8, 108.1, 108.9, 112.9, 114.1], "iao_charge": 1.83, "iao_charge_in_the_clean_stack": 1.83}, {"atom": "Si105", "bonds_angstrom": {"H209": 1.487, "O174": 1.662, "Si100": 2.279, "Si103": 2.35}, "bond_angles_degrees": [101.3, 102.9, 110.2, 113.8, 114.1, 114.9], "iao_charge": 0.66, "iao_charge_in_the_clean_stack": 1.05}], "distances_across_the_defect_angstrom": {"Si117–Si105": 4.1}, "new_bonds_angstrom": {"Si105–H209": 1.49, "Si117–O210": 1.61, "O210–H211": 0.96}, "largest_move_of_a_host_atom_angstrom": {"within 5 Å": 1.13, "beyond": 0.08}, "included_correction_for_periodic_images_eV": 0.0, "near_atoms_angstrom": {"Si117": [-0.01, -0.19, 0.58], "O206": [0.58, 1.0, -0.3], "O183": [-1.28, -0.95, -0.1], "O198": [1.15, -1.28, 0.81], "O210": [-0.57, 0.43, 1.96], "H209": [0.15, -0.51, -2.46], "H211": [0.07, 0.77, 2.59], "Si126": [-2.07, -2.11, 0.72], "O174": [1.56, 1.65, -2.55], "Si105": [0.88, 0.39, -3.39], "O201": [3.03, -1.84, -0.91], "O147": [-3.08, -1.48, 1.8], "O164": [-0.32, -1.76, 3.86], "O143": [1.03, 0.57, 4.17], "Si121": [-3.69, -0.1, 2.36], "O195": [-2.99, 0.48, 3.67], "Si130": [0.14, -0.61, 4.9], "Si100": [-0.45, 1.5, -4.87], "Si103": [2.43, -1.05, -4.4], "O208": [-1.44, -2.55, -4.23], "Si140": [2.48, 1.32, 4.34], "H113": [-1.49, 2.4, 4.37], "O151": [-1.16, 0.15, 5.49]}}], "hydrogen's_vibrations_in_r²SCAN": {"charge": "0", "stretches_with_only_that_bond's_atoms_moving_per_cm": [{"bond": "Si105–H209", "length_angstrom": 1.488, "with_H": {"harmonic": 2187, "anharmonic_fundamental": 2120}, "with_D": {"harmonic": 1574, "anharmonic_fundamental": 1539}}, {"bond": "O210–H211", "length_angstrom": 0.966, "with_H": {"harmonic": 3697, "anharmonic_fundamental": 3487}, "with_D": {"harmonic": 2691, "anharmonic_fundamental": 2580}}]}, "higher_forms_with_the_passivant": {"charge 0": {"r²SCAN": [{"eV_higher": 0.04, "net_spin_moment_mu_B": 0, "new_bonds_angstrom": {"Si105–O210": 1.64, "Si117–H209": 1.46, "O210–H211": 0.97}}, {"eV_higher": 0.07, "net_spin_moment_mu_B": 0, "new_bonds_angstrom": {"Si105–O210": 1.64, "Si117–H209": 1.46, "O210–H211": 0.96}}, {"eV_higher": 0.21, "net_spin_moment_mu_B": 0, "new_bonds_angstrom": {"Si105–H209": 1.49, "Si117–O210": 1.62, "O210–H211": 0.96}}]}}, "run_times": ["r²SCAN relaxation in our DFT code, 7 runs (207 to 208 atoms): 37 to 387 s each on 16 vCPUs (AMD EPYC, AMD EPYC 9755, Intel Xeon, Intel Xeon 6975P-C).", "search of the defect's forms with the learned potential PET-MAD, 4 runs (207 to 210 atoms): 236 to 549 s each on 16 vCPUs (AMD EPYC, Intel Xeon).", "r²SCAN single point with a search for lower states in our DFT code, 2 runs (207 to 208 atoms): 67 to 184 s each on 16 vCPUs (AMD EPYC, Intel Xeon).", "r²SCAN rough single points on the proposed forms in our DFT code, 8 runs (207 to 210 atoms): 23 to 123 s each on 16 vCPUs (AMD EPYC 9755, Intel Xeon, Intel Xeon 6975P-C).", "relaxations with a learned potential, and not DFT, 4 runs (207 to 210 atoms): 5 to 16 s each on one shared H100.", "HSE06 relaxation in our DFT code (208 atoms): 17 s on one H200.", "HSE06 single point with a search for lower states in our DFT code (208 atoms): 27 s on one H200.", "HSE06 relaxation in our DFT code, 2 runs (207 atoms): 355 to 384 s each on 16 vCPUs (AMD EPYC 9755, Intel Xeon Platinum 8488C).", "HSE06 single point with a search for lower states in our DFT code (207 atoms): 1,064 s on 16 vCPUs (Intel Xeon).", "HISS single point with a search for lower states in our DFT code (207 atoms): 3,688 s on 16 vCPUs (Intel Xeon).", "HISS single point with a search for lower states in our DFT code (208 atoms): 50 s on one H200.", "TASK single point with a search for lower states in our DFT code, 2 runs (207 to 208 atoms): 72 to 151 s each on 16 vCPUs (AMD EPYC, Intel Xeon).", "r²SCAN relaxation in our DFT code, 10 runs (210 atoms): 10 to 14 s each on one H100.", "r²SCAN single point with a search for lower states in our DFT code (210 atoms): 10 s on one H100.", "HSE06 relaxation in our DFT code (210 atoms): 14 s on one H100.", "HSE06 single point with a search for lower states in our DFT code (210 atoms): 27 s on one H100.", "HISS single point with a search for lower states in our DFT code (210 atoms): 41 s on one H100.", "r²SCAN displacements of hydrogen in our DFT code (210 atoms): 576 s on 16 vCPUs (AMD EPYC 9755)."]}